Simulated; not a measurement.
{"formula": "NdOs2B2", "space_group": "Fddd", "property": "electric field gradients and quadrupole couplings", "method": {"name": "r²SCAN", "program": "our DFT code", "known_error": "These runs use's own PAW data, which differ from the ground state's."}, "notes": ["The gradients are for atoms at rest. Vzz is the tensor's principal value of largest size. A coupling is the size of eQVzz/h, for the isotope's tabulated quadrupole moment Q (Stone, IAEA, INDC(NDS)-0833, 2021).", "Spin–orbit coupling is left out, which can move the gradients at and beside Os. In our tests it moved some heavy elements' by next to nothing, and Bi's in Bi₂Se₃ by over half.", "We haven't compared a gradient at Os with measurement, so the known error doesn't cover it.", "In our tests on five metals of lanthanides with 4f in the core, each relaxed in both codes, our DFT code's and VASP's gradients at atoms other than the lanthanide and Pt differed by up to a quarter, and small ones and their asymmetries by more.", "Any hyperfine field from the 4f moments of Nd is left out.", "The remaining notes are on the crystal's structure and ground state.", "Nd is calculated as trivalent, with its 4f electrons held in the core, so their moment and levels are left out. Its PAW file is pslibrary's, regenerated with an added f projector that was set by agreement with VASP.", "The ground state's values with spin–orbit coupling are our DFT code's without it, plus the changes that VASP finds in r²SCAN, since our DFT code can't add it with our PAW files that hold 4f electrons in the core."], "caution": "Some of these results are doubtful; see the notes after them.", "values": {"sites": {"Nd": {"Vzz_1e21_V_per_m2": null}, "Os": {"Vzz_1e21_V_per_m2": 34.1, "asymmetry": 0.53, "Vzz_axis": "at 64° to its shortest bond (to B)", "isotope": "189Os", "quadrupole_coupling_size_MHz": 708, "highest_NQR_line_MHz": 370}, "B": {"Vzz_1e21_V_per_m2": -1.24, "asymmetry": 0.68, "isotope": "11B", "quadrupole_coupling_size_MHz": 1.22, "highest_NQR_line_MHz": 0.653}}}, "structure": {"origin_choice": 2, "cell": {"a": 6.608, "b": 9.118, "c": 10.009}, "sites": [["Nd", "8a", 0.125, 0.125, 0.125], ["Os", "16g", 0.125, 0.125, 0.4882], ["B", "16f", 0.125, 0.4399, 0.125]], "relaxed_in": "r²SCAN", "starting_structure": "a calculated one from the Materials Project"}, "ground_state": {"method": "r²SCAN", "program": "our DFT code", "energy_above_hull_meV_per_atom": 0, "magnetic_order_without_4f_moments": "none"}, "notes_on_the_results": {"notes": ["In 10²¹ V/m², Vzz comes out as −8.14 (asymmetry 0.92) at Nd. That isn't given as a value, since the 4f electrons are frozen as a round shell, which leaves out their own gradient.", "By Löwdin's projections in our DFT code, Os's d orbitals hold 6.94 electrons, and dxy + dx²−y² − (dxz + dyz)/2 − dz² is −0.21, with z along the axis of Vzz. These counts move charge from anions to cations, so they compare only between sites with like neighbours, and to about 0.03 electron. A positive imbalance makes Vzz more positive, but uneven p orbitals, which aren't counted, often outweigh it.", "At B, a coarser mesh of k-points may change the gradient by up to a quarter, or by 0.04 × 10²¹ V/m² where it is small.", "Where the asymmetry is near 1, Vzz's sign and axis say little."]}, "run_times": {"this_property": ["Our DFT code, r²SCAN single point with electric field gradients (10 atoms, 2,592 k-points): 2.5 min on 4 vCPUs (Intel Xeon).", "Our DFT code, r²SCAN single point with electric field gradients on a coarser k-mesh as a check (10 atoms, 1,372 k-points): 37 s on 4 vCPUs (Intel Xeon).", "Our DFT code, r²SCAN single point (10 atoms, 576 k-points): 24 s on 4 vCPUs (AMD EPYC).", "Together these used 14 vCPU-minutes."]}}